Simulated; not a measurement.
{"material": "LaNi2AsN", "space_group": "Cmcm (63)", "method": "Plane-wave PAW DFT in our DFT code, on a perfect, fully ordered crystal, which may really be disordered, or stable only at another pressure or temperature. The main method, r²SCAN, relaxed it at 0 K within its space group, and searched its primitive cell for a lower electronic or magnetic state. Its Fermi surface is in r²SCAN, PBEsol, LAK (the meta-GGA of Lebeda, Aschebrock and Kümmel), HSE06 and r²SCAN with spin–orbit coupling, all from that structure and any moments, with no further search. Spin–orbit coupling is left out unless it's named. The interpolated bands were cut into sheets at a row of energies, for a thermal mean at 295 K, and Chambers's formula was summed over the electrons' semiclassical orbits on them, without magnetic breakdown. Except in any section on phonons, the scattering isn't calculated. Every state is assumed to have either the same mean free path λ or the same relaxation time, whose size then cancels from the weak-field Hall coefficient. In r²SCAN, PBEsol, LAK and r²SCAN with spin–orbit coupling the sheets are the program's coarser ones, since the run with the usual ones failed. The Hall tensors for assumed scattering in r²SCAN, PBEsol, LAK and r²SCAN with spin–orbit coupling, at 295 K, and any bands' parts of them, come instead from further runs, in which our own code summed the weak-field limit of Chambers's formula over the sheets' triangles, with no orbits. Those sheets were cut at the usual accuracy.", "definitions": "The Hall tensor R is that of E = (R B) × J, and is negative for electrons. Its mean is a third of its trace. The Hall density is 1/|eR|, from that mean, and counts the carriers only for a single round pocket. ρλ is the resistivity times an equal path, and its mean is that of the mean conductivity. The Hall mobility is the size of the mean R over the mean resistivity, so in an anisotropic metal it mixes directions. It's left out where the anisotropy is extreme, or puts it above the mobility for every choice of axes. The ballistic conductance is per area of the named plane. x lies along a, y in the plane of a and b, and z at right angles to both.", "tests": "Our tests, as shares of a Hall tensor's largest component (or of 0.5e-10 m³/C, if that is more), for assumed scattering: in the main method, finer meshes and sheets moved about 4,000 metals' tensors at 0 K by a median 0.3%, about one in 100 by over 10%, and the worst by 56%. Our own sum over the triangles stands in for the orbits where the usual sheets failed, where ρλ differs over tenfold between directions, or where the tensors at 0 and 295 K lie very far apart. In PBEsol, VASP with BoltzTraP2 repeated 131 cells of up to 8 atoms within a median 2.5% for equal paths and 5% for equal times, though a tenth were over about 20% off, and the worst 73%. The finer settings moved the mean transverse magnetoresistance at 100 T nm by a median 0.3% of itself and up to 20%, where it's over 0.001%. HSE06's k-mesh is twice as coarse as the others', and neither it nor the phonons' meshes were tested.", "lab_check": "Our Hall coefficients missed their lab check, which was fixed beforehand for equal paths. In 15 nonmagnetic compounds at room temperature, two of them silicides and none an aluminide, the main method's differed from the measured ones by a median 59%, with one sign wrong, and 5 of 14 elements' signs were wrong too. For equal times the compounds' differed by 57%, with no sign wrong. With the phonons' own scattering they differed by 39%, with no sign wrong, in the 14 that gave a value. Most of the measurements are of films or were read off figures, and three doubtful ones were left out. Other studies of three of our worst misses, which we looked for only afterwards, differ from those used by up to tenfold and lie nearer to ours, so these figures may overstate our errors up to twofold.", "doubts": ["Some of these results are doubtful; see the notes after them."], "with_the_phonons'_scattering": "Its phonons weren't calculated, so its stability is unchecked too.", "Hall_coefficient_at_295_K_for_assumed_scattering_1e-10_m3_C": {"r²SCAN": {"equal_mean_free_paths": {"field along a": 0.886, "field along b": -0.429, "field along c": -1.45, "mean": -0.331}, "equal_relaxation_times": {"field along a": -0.039, "field along b": 0.728, "field along c": -2.5, "mean": -0.603}}, "PBEsol": {"equal_mean_free_paths": {"field along a": -0.072, "field along b": -1.11, "field along c": -1.88, "mean": -1.02}, "equal_relaxation_times": {"field along a": -1.0, "field along b": 0.246, "field along c": -2.46, "mean": -1.07}}, "LAK": {"equal_mean_free_paths": {"field along a": 1.35, "field along b": -0.071, "field along c": -0.79, "mean": 0.164}, "equal_relaxation_times": {"field along a": 0.623, "field along b": 1.04, "field along c": -1.97, "mean": -0.101}}, "HSE06": {"equal_mean_free_paths": {"field along a": 4.08, "field along b": 2.75, "field along c": 2.42, "mean": 3.08}, "equal_relaxation_times": {"field along a": 1.5, "field along b": 1.95, "field along c": 0.31, "mean": 1.25}}, "r²SCAN with spin–orbit coupling": {"equal_mean_free_paths": {"field along a": 0.975, "field along b": -0.211, "field along c": -1.56, "mean": -0.264}, "equal_relaxation_times": {"field along a": 0.029, "field along b": 1.15, "field along c": -2.44, "mean": -0.421}}}, "its_mean_for_equal_paths": {"sign": "The methods disagree on its sign.", "range_across_methods_1e-10_m3_C": 4.1, "as_percent_of_their_mean_size": 420.0, "equal_times_give_the_opposite_sign_in": ["LAK"]}, "from_that_mean": {"r²SCAN": {"sign": "as of electrons", "Hall_density_1e22_per_cm3": 18.9, "Hall_density_per_atom": 2.75, "Hall_mobility_for_each_nm_of_path_cm2_V_s": 0.224}, "PBEsol": {"sign": "as of electrons", "Hall_density_1e22_per_cm3": 6.11, "Hall_density_per_atom": 0.89, "Hall_mobility_for_each_nm_of_path_cm2_V_s": 0.692}, "HSE06": {"sign": "as of holes", "Hall_density_1e22_per_cm3": 2.03, "Hall_density_per_atom": 0.295, "Hall_mobility_for_each_nm_of_path_cm2_V_s": 1.9}, "r²SCAN with spin–orbit coupling": {"sign": "as of electrons", "Hall_density_1e22_per_cm3": 23.6, "Hall_density_per_atom": 3.44, "Hall_mobility_for_each_nm_of_path_cm2_V_s": 0.173}}, "by_band_in_r²SCAN_for_equal_paths": {"about": "The bands near the Fermi level, upwards in energy, but for those with next to no part. Two that a screw axis sticks together on a face of the zone count as one.", "bands": [{"percent_of_the_conductivity": 3.9, "part_of_the_mean_Hall_coefficient_1e-10_m3_C": 0.734}, {"percent_of_the_conductivity": 85.1, "part_of_the_mean_Hall_coefficient_1e-10_m3_C": 1.18}, {"percent_of_the_conductivity": 11.0, "part_of_the_mean_Hall_coefficient_1e-10_m3_C": -2.24}]}, "magnetoresistance": {"about": "The rise of the resistivity in a field, in % and to no finer than 0.001, for equal paths. It depends only on the field times the path. A mean is over fields and currents along x, y and z. These values have no lab check.", "transverse_mean": {"r²SCAN": {"100 T nm": 2.1, "1000 T nm": 50.0}, "PBEsol": {"100 T nm": 2.0, "1000 T nm": 47.0}, "LAK": {"100 T nm": 2.0, "1000 T nm": 48.0}, "HSE06": {"100 T nm": 1.2, "1000 T nm": 30.0}, "r²SCAN with spin–orbit coupling": {"100 T nm": 2.3, "1000 T nm": 53.0}}, "longitudinal_mean": {"r²SCAN": {"100 T nm": 0.71, "1000 T nm": 14.0}, "PBEsol": {"100 T nm": 0.71, "1000 T nm": 15.0}, "LAK": {"100 T nm": 0.69, "1000 T nm": 13.0}, "HSE06": {"100 T nm": 0.34, "1000 T nm": 7.9}, "r²SCAN with spin–orbit coupling": {"100 T nm": 0.61, "1000 T nm": 12.0}}, "in_r²SCAN_at_100_T_nm": {"field along x": {"current along x": 0.67, "current along y": 3.2, "current along z": 1.2}, "field along y": {"current along x": 0.92, "current along y": 0.84, "current along z": 1.3}, "field along z": {"current along x": 1.1, "current along y": 5.0, "current along z": 0.62}}}, "Fermi_surface": {"r²SCAN": {"rho_lambda_1e-16_ohm_m2": {"along a": 13.0, "along b": 18.5, "along c": 13.8, "mean": 14.8}, "mean_speed_1e5_m_s": 3.01, "ballistic_conductance_1e15_S_m2": {"(001)": 0.516, "(100)": 0.547, "(010)": 0.418, "(110)": 0.543, "(101)": 0.541, "(011)": 0.517, "(111)": 0.539}}, "PBEsol": {"rho_lambda_1e-16_ohm_m2": {"along a": 13.2, "along b": 17.3, "along c": 14.4, "mean": 14.8}, "mean_speed_1e5_m_s": 2.84, "ballistic_conductance_1e15_S_m2": {"(001)": 0.503, "(100)": 0.544, "(010)": 0.438, "(110)": 0.54, "(101)": 0.535, "(011)": 0.51, "(111)": 0.533}}, "LAK": {"rho_lambda_1e-16_ohm_m2": {"along a": 12.9, "along b": 19.7, "along c": 13.4, "mean": 14.8}, "mean_speed_1e5_m_s": 3.11, "ballistic_conductance_1e15_S_m2": {"(001)": 0.528, "(100)": 0.55, "(010)": 0.398, "(110)": 0.546, "(101)": 0.544, "(011)": 0.524, "(111)": 0.542}}, "HSE06": {"rho_lambda_1e-16_ohm_m2": {"along a": 13.4, "along b": 29.6, "along c": 13.1, "mean": 16.2}, "mean_speed_1e5_m_s": 4.63, "ballistic_conductance_1e15_S_m2": {"(001)": 0.535, "(100)": 0.526, "(010)": 0.292, "(110)": 0.517, "(101)": 0.514, "(011)": 0.498, "(111)": 0.508}}, "r²SCAN with spin–orbit coupling": {"rho_lambda_1e-16_ohm_m2": {"along a": 13.2, "along b": 19.4, "along c": 14.5, "mean": 15.3}, "mean_speed_1e5_m_s": 2.94, "ballistic_conductance_1e15_S_m2": {"(001)": 0.491, "(100)": 0.535, "(010)": 0.401, "(110)": 0.529, "(101)": 0.529, "(011)": 0.494, "(111)": 0.525}}}, "at_0_K": {"Hall_coefficient_1e-10_m3_C": {"r²SCAN": {"equal_mean_free_paths": {"field along a": -0.668, "field along b": -1.2, "field along c": -1.61, "mean": -1.16}, "equal_relaxation_times": {"field along a": -0.243, "field along b": 0.475, "field along c": -2.83, "mean": -0.867}}}, "largest_change_of_a_component_with_finer_meshes_and_sheets_in_r²SCAN": {"equal_mean_free_paths": {"1e-10_m3_C": 0.008, "percent_of_the_largest_component": 0.5}, "equal_relaxation_times": {"1e-10_m3_C": 0.01, "percent_of_the_largest_component": 0.4}}}, "copper_calculated_likewise": {"Hall_coefficient_at_295_K_1e-10_m3_C": {"with_the_phonons'_scattering": {"r²SCAN": -0.399, "PBEsol": -0.389, "RPBE": -0.477}, "equal_mean_free_paths": {"r²SCAN": -0.357, "PBEsol": -0.358, "LAK": -0.35, "HSE06": -0.375}, "equal_relaxation_times": {"r²SCAN": -0.452, "PBEsol": -0.453, "LAK": -0.444, "HSE06": -0.472}}, "transverse_magnetoresistance_at_100_T_nm_percent": {"r²SCAN": 0.027, "PBEsol": 0.027, "LAK": 0.027, "HSE06": 0.028}}, "structure_in_r²SCAN": {"conventional_cell": {"lengths_A": [3.7051, 11.3711, 6.9169], "angles_deg": [90.0, 90.0, 90.0]}, "primitive_vectors_A": [[1.8526, -5.6856, 0.0], [1.8526, 5.6856, 0.0], [0.0, 0.0, 6.9169]], "fractional_sites": [["La", 0.5385, 0.4615, 0.25], ["La", 0.4615, 0.5385, 0.75], ["Ni", 0.8313, 0.1687, 0.0533], ["Ni", 0.1687, 0.8313, 0.5533], ["Ni", 0.8313, 0.1687, 0.4467], ["Ni", 0.1687, 0.8313, 0.9467], ["As", 0.2682, 0.7318, 0.25], ["As", 0.7318, 0.2682, 0.75], ["N", 0.0, 0.0, 0.0], ["N", 0.0, 0.0, 0.5]]}, "notes_on_the_results": {"doubts": ["In HSE06 the program warned of a possible lower state, with a gap or unpaired spins, though true metals can get that warning too. None was searched for.", "For a field along at least one axis, the Hall coefficient's sign depends on the scattering.", "In r²SCAN its bands' parts of the mean Hall coefficient for equal paths nearly cancel, so unequal scattering could change even its sign."]}, "run_times": ["r²SCAN relaxation of the crystal, with a search for lower electronic states, in our DFT code (10 atoms): 274 s on 32 vCPUs (AMD EPYC).", "r²SCAN Fermi sheets at 295 K, with their orbits in a magnetic field, in our DFT code, in which at least one calculation stopped for want of memory: 157 s on 16 vCPUs (Intel Xeon).", "r²SCAN Fermi sheets at 295 K, with their orbits in a magnetic field, in our DFT code (10 atoms): 123 s on 16 vCPUs (Intel Xeon).", "r²SCAN Fermi sheets at 0 K, with their orbits in a magnetic field, in our DFT code, 2 runs (10 atoms): 91 to 119 s each on 16 vCPUs (AMD EPYC, AMD EPYC 9755).", "PBEsol Fermi sheets at 295 K, with their orbits in a magnetic field, in our DFT code, in which at least one calculation stopped for want of memory: 120 s on 16 vCPUs (Intel Xeon).", "PBEsol Fermi sheets at 295 K, with their orbits in a magnetic field, in our DFT code (10 atoms): 74 s on 16 vCPUs (Intel Xeon).", "LAK Fermi sheets at 295 K, with their orbits in a magnetic field, in our DFT code, in which at least one calculation stopped for want of memory: 205 s on 16 vCPUs (Intel Xeon).", "LAK Fermi sheets at 295 K, with their orbits in a magnetic field, in our DFT code (10 atoms): 52 s on 16 vCPUs (AMD EPYC).", "HSE06 Fermi sheets at 295 K, with their orbits in a magnetic field, in our DFT code (10 atoms): 538 s on 16 vCPUs (Intel Xeon).", "r²SCAN with spin–orbit coupling Fermi sheets at 295 K, with their orbits in a magnetic field, in our DFT code, in which at least one calculation stopped for want of memory: 1,096 s on 16 vCPUs (Intel Xeon).", "r²SCAN with spin–orbit coupling Fermi sheets at 295 K, with their orbits in a magnetic field, in our DFT code (10 atoms): 112 s on 16 vCPUs (AMD EPYC).", "r²SCAN Fermi sheets at 295 K, for the sum over their triangles, in our DFT code (10 atoms): 223 s on 16 vCPUs (AMD EPYC).", "PBEsol Fermi sheets at 295 K, for the sum over their triangles, in our DFT code (10 atoms): 843 s on 16 vCPUs (Intel Xeon).", "LAK Fermi sheets at 295 K, for the sum over their triangles, in our DFT code (10 atoms): 381 s on 16 vCPUs (AMD EPYC).", "r²SCAN with spin–orbit coupling Fermi sheets at 295 K, for the sum over their triangles, in our DFT code (10 atoms): 2,141 s on 16 vCPUs (Intel Xeon)."]}